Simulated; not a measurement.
{"formula": "BaBPO5", "space_group": "P3_121", "property": "Seebeck coefficient against doping and temperature", "of": {"carriers": "electrons"}, "method": {"name": "Boltzmann equation at a constant relaxation time, on r²SCAN's bands with spin–orbit coupling", "program": "The DFT code and BoltzTraP2 26.3.1", "known_error": "In our only tests with gaps over 1 eV in r²SCAN, on three oxides and TiCoSb, whose gaps reach 2.2 eV, it fell short of all 14 measured coefficients, typically by a third."}, "notes": ["BoltzTraP2 interpolated the bands from 69 k-points that symmetry leaves distinct, and misses further points near the edges by about 1 meV.", "Each mass is that of one parabolic band with as many electrons and the same conductivity or Seebeck coefficient.", "The values without an axis are for grains of all orientations side by side.", "While one sign of carrier conducts, the coefficient depends on how the relaxation time changes with energy, and not on its length. The second set of values has scattering in proportion to the density of states, which in doped crystals missed measurements by more, nearly always falling short, and sometimes had the wrong sign.", "The highest power factor is sought among the dopings of 10¹⁷ to 10²¹ per cm³ that give the coefficient the carriers' own sign, and leave the Fermi level within 0.5 eV of the gap.", "Doping only moves the Fermi level in the static crystal's bands, which is crude at 10²¹ per cm³. Phonon drag and polarons are left out, and whether the crystal can be so doped or so heated isn't calculated.", "The remaining notes are on the crystal's structure and ground state.", "The gap in r²SCAN is typically 20 to 30% too narrow, by our tests."], "caution": "Some of these results are doubtful; see the notes after them.", "structure": {"cell": {"a": 7.136, "c": 6.996}, "sites": [["Ba", "3a", 0.3939, 0, "1/3"], ["B", "3a", 0.9068, 0, "1/3"], ["P", "3b", 0.389, 0, "5/6"], ["O", "3b", 0.9596, 0, "5/6"], ["O", "6c", 0.1391, 0.3216, 0.0368], ["O", "6c", 0.1432, 0.5702, 0.2994]], "relaxed_in": "r²SCAN", "starting_structure": "a calculated one from the Materials Project"}, "values": {"net_doping_per_cm3": [1e+18, 1e+19, 1e+20, 1e+21], "seebeck_coefficient_microvolt_per_K": {"300 K": [-402, -212, -68, null], "600 K": [-493, -297, -123, null], "900 K": [-545, -348, -163, null]}, "seebeck_coefficient_with_scattering_by_density_of_states_microvolt_per_K": {"300 K": [-352, -168, -43, null], "600 K": [-443, -249, -85, null], "900 K": [-494, -298, -118, null]}, "seebeck_coefficient_by_axis_microvolt_per_K": {"a": {"300 K": [-402, -212, -68, null], "600 K": [-493, -297, -123, null], "900 K": [-546, -349, -164, null]}, "c": {"300 K": [-402, -211, -69, null], "600 K": [-492, -297, -123, null], "900 K": [-544, -347, -162, null]}}, "conductivity_over_relaxation_time_1e18_per_ohm_m_s": {"300 K": [0.056, 0.56, 5.3, null], "600 K": [0.054, 0.54, 5.2, null], "900 K": [0.052, 0.51, 4.9, null]}, "conductivity_over_relaxation_time_by_axis_1e18_per_ohm_m_s": {"a": {"300 K": [0.057, 0.57, 5.4, null], "600 K": [0.055, 0.55, 5.3, null], "900 K": [0.052, 0.52, 5.0, null]}, "c": {"300 K": [0.054, 0.54, 5.1, null], "600 K": [0.052, 0.52, 5.0, null], "900 K": [0.05, 0.49, 4.7, null]}}, "fermi_level_above_the_conduction_band_bottom_eV": {"300 K": [-0.06, 0.01, 0.15, null], "600 K": [-0.17, -0.04, 0.14, null], "900 K": [-0.3, -0.12, 0.11, null]}, "conductivity_mass_in_electron_masses": {"300 K": [0.5, 0.51, 0.53, null], "600 K": [0.52, 0.52, 0.54, null], "900 K": [0.55, 0.55, 0.57, null]}, "seebeck_mass_in_electron_masses": {"300 K": [0.49, 0.49, 0.5, null], "600 K": [0.5, 0.5, 0.5, null], "900 K": [0.5, 0.5, 0.5, null]}, "highest_power_factor_over_relaxation_time_1e10_W_per_m_K2_s": {"300 K": 2.9, "600 K": 7.9, "900 K": 13}, "doping_at_that_power_factor_per_cm3": {"300 K": 3e+19, "600 K": 8e+19, "900 K": 1e+20}, "seebeck_coefficient_at_that_power_factor_microvolt_per_K": {"300 K": -129, "600 K": -136, "900 K": -150}, "gap_of_these_bands_eV": 6.4}, "ground_state": {"method": "r²SCAN", "program": "dft", "energy_above_hull_meV_per_atom": 0, "magnetic_order": "none"}, "notes_on_the_results": {"notes": ["The bands have a gap of 6.40 eV, against a gap of 6.40 eV without spin–orbit coupling.", "Within 0.3 eV of their bottom, the conduction bands have minima at Γ (one valley).", "A null Seebeck coefficient at one doping is where the Fermi level would lie over 0.5 eV beyond the gap, which wasn't calculated."]}, "run_times": {"this_property": ["r²SCAN+SOC single point with band energies, 3 runs (24 atoms, 48 k-points): from 48 s (bands at 12 k-points) to 60 s (bands at 61 k-points) on 16 vCPUs (Intel Xeon), summing to 2.7 min.", "BoltzTraP2, band interpolation and Boltzmann transport (24 atoms, 24 bands, 69 irreducible k-points): 5 s on 4 vCPUs (AMD EPYC).", "BoltzTraP2, band interpolation and search for valleys (24 atoms, 24 bands, 69 irreducible k-points): 2 s on 4 vCPUs (AMD EPYC).", "Together these used 44 vCPU-minutes."]}}